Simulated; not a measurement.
{"property": "adsorption energy", "adsorbate": "MoOCl4", "adsorbate_name": "tetrachlorooxomolybdenum", "adsorbate_formula": "Cl4MoO", "surface": "α-cristobalite SiO₂(101) with 4.9 single silanols per nm²", "series": ["Adsorption of compounds of Mo on α-cristobalite SiO₂(101) with 4.9 single silanols per nm², changing the ligands", "Adsorption of MoOCl4 on hydroxylated crystalline oxides, changing the oxide", "Adsorption of MoOCl4 on hydroxylated SiO₂, changing its form and face", "Adsorption of MoOCl4 on the metals, nitrides and oxides that meet in selective deposition, changing the surface"], "definition": "The energy of the slab with one adsorbate, less those of the relaxed clean slab and the free adsorbate, so that a negative one means binding. It has no zero-point, thermal or spin–orbit term.", "method": "Plane-wave PAW DFT, with a dipole correction and Gaussian smearing of 0.01 eV, extrapolated to none. r²SCAN+rVV10 relaxed the slabs at a cutoff of 570 eV with the Γ point. rev-vdW-DF2, RPBE-D3, HSE06-D3 and ωB97M-V are self-consistent single points on those structures, at 510 eV (570 for ωB97M-V). D3 is the dftd3 library's, with zero damping for RPBE and Becke–Johnson damping for HSE06. The free adsorbate is in a box, at Γ. The DFT code's cutoffs are the middle of a smooth edge, and its single points have its search for lower electronic states. The slab's runs have no spin, and that with the adsorbate was tested for a magnetic state.", "slab": "The slab was cut from the bulk crystal, with two sheets of tetrahedra. Its lowest layers are held at the bulk's places, and their cut bonds are capped with H. Its top was annealed with the learned potential PET-MAD-S 1.6, and r²SCAN+rVV10 then chose among several forms. Its cell has 64 O, 32 Si and 16 H, and one adsorbate on one side, which is 0.61 per nm².", "search": "The learned potential PET-MAD with D3 and another learned potential proposed poses from 208 starts and 48 further moves. DFT took a few steps in 10 trials, and went on to relax 5. The search was for the whole molecule, and didn't look for its reactions, whose products may lie much lower. Starts were put in contact, so a barrier may lie between the gas and a structure here.", "known_errors": "Against 14 measured energies of small molecules on hydroxylated silica, r²SCAN+rVV10 failed our check. It missed them by 0.51 eV on average (95% of their mean), mostly binding too strongly, and changes between like cases by 0.30 eV (326%). The other methods' errors in the energies were 83% in rev-vdW-DF2, 78% in RPBE-D3, 101% in HSE06-D3 and 93% in ωB97M-V. All but one of those cases set a powder against the best site of a small patch of glass, which has deep hollows and strained Si. They leave out additions across a Si–O bond, by a rule made after the first results. On quartz, the one crystal, r²SCAN+rVV10's error was 5%. None of those adsorbates had Cl or Mo. In 76 adsorptions of molecules on silicon and, less often, its oxide and nitride, mostly weak ones, the mean differences from our values corrected to CCSD(T) were 8% (0.05 eV) for r²SCAN+rVV10, 10% for rev-vdW-DF2, 12% for ωB97M-V, 15% for RPBE-D3 and 17% for HSE06-D3. In 70 random cases, two searches that were at least as thorough as this one differed by over 0.05 eV in five (by up to 1.2 eV, or about 50%), and in a sixth only one of them found a minimum with the molecule whole. So a lower structure is missed in a few per cent or more. In 25 cases, 1.3 to 2 times the area moved the energy by 0.02 eV on average (1%), and 0.19 at most. In 27 cases on nine crystalline faces, a slab half as thick again moved it by 0.01 eV on average (1%) and 0.08 at most, but on rutile TiO₂(110) the thickness moved it by up to 0.3 eV (12%).", "adsorption_energy_eV": {"r²SCAN+rVV10": -0.94, "rev-vdW-DF2": -0.76, "RPBE-D3": -0.72, "HSE06-D3": -1.0, "ωB97M-V": -0.97}, "agreement": "The 5 functionals agree on the sign. They span 0.28 eV, or 30% of r²SCAN+rVV10's value.", "log10_of_the_desorption_rate_per_s": {"about": "Only an estimate, which takes the binding energy for the barrier. Its prefactor of 1e16 per second is assumed, and could be off by two or three powers of ten. Each 0.1 eV of error in the energy is about another, and r²SCAN+rVV10 mostly binds too strongly, so the true rate is probably higher, and may lie outside the range. A reaction may come first.", "150 °C": {"r²SCAN+rVV10": 5, "range_over_the_functionals": [4, 7]}, "300 °C": {"r²SCAN+rVV10": 8, "range_over_the_functionals": [7, 10]}}, "in_r²SCAN+rVV10": {"geometry": {"about": "A bond here is a distance within 0.4 Å of the sum of two covalent radii, or 0.3 Å with H.", "binding": "Its Mo is bonded to 1 O of the surface. It accepts 1 hydrogen bond.", "bonds_to_the_surface": {"adsorbate Mo (which had bonds to 4 Cl and 1 O) to surface O (which had bonds to 1 H and 1 Si)": {"ang": [2.47], "bond_index_ICOBI": [0.14]}}, "hydrogen_bonds_ang": [{"surface O–H···Cl": 2.45}], "height_of_its_lowest_Cl_over_the_outermost_O_ang": 1.04, "its_most_changed_bonds_free_and_adsorbed_ang": {"Mo–Cl": [[2.289, 2.34], [2.289, 2.304], [2.289, 2.303], [2.289, 2.292]], "Mo–O": [[1.651, 1.651]]}, "largest_move_in_the_slab_but_for_H_ang": {"O": 0.21}, "shortest_distance_to_its_periodic_images_ang": 9.48}, "parts_of_the_energy_eV": {"straining_the_slab": 0.1, "straining_the_adsorbate": 0.14, "joining_the_two_in_those_shapes": -1.18}, "rVV10's_term_within_the_whole_eV": -0.4, "bader_charges_e": {"net_on_the_adsorbate's_atoms": -0.01, "at_its_closest_bonds_before_and_after": {"adsorbate Mo (which had bonds to 4 Cl and 1 O)": [2.39, 2.44], "surface O (which had bonds to 1 H and 1 Si)": [-1.46, -1.47]}}, "dipole_of_the_free_adsorbate_debye": 0.21, "shift_of_the_vacuum_level_on_adsorption_eV": 0.24, "vibrations": {"about": "Harmonic and unscaled. The slab is fixed but for atoms bonded to the adsorbate (unless 6.5 or more times as heavy as their partner), so some modes are partly the slab's. The zero-point change is with all of it fixed. The adsorbed list has only modes with over 12% of their kinetic energy on the adsorbate, so it may lack the Mo–O stretching against the surface, in which mostly the slab's lighter atom moves. Modes against the surface are rough, and those under 100 cm⁻¹ aren't listed.", "free_per_cm": [1054, 408, 406, 394, 307, 260, 259, 224, 175, 158, 157], "adsorbed_per_cm": [1049, 387, 384, 368, 298, 264, 259, 205, 180, 154, 144, 107], "change_of_zero_point_energy_on_adsorption_eV": 0.02}, "other_relaxed_structures": [{"binding": "Its Mo is bonded to 1 O of the surface. It accepts 1 hydrogen bond.", "closest_bonds": ["adsorbate Mo (which had bonds to 4 Cl and 1 O) to surface O (which had bonds to 1 H and 1 Si), 2.42 Å"], "energy_from_the_same_zero_eV": -0.9}, {"binding": "No atom of it is within bonding distance of the surface. It accepts 1 hydrogen bond.", "energy_from_the_same_zero_eV": -0.48}], "structure": {"about": "In Å, from the slab's nearest atom, with z along the outward normal.", "cell_ang": [[12.857, 0.0, 0.0], [-2.052, 12.692, 0.0], [0.0, 0.0, 29.0]], "adsorbate": ["Mo -0.68 -3.54 1.51", "O -1.12 -3.78 3.08", "Cl -1.71 -5.33 0.51", "Cl 1.31 -4.71 1.49", "Cl -2.43 -2.22 0.81", "Cl 0.58 -1.58 1.78"], "nearest_atoms_of_the_slab": ["H 0.00 0.00 0.00", "O 0.09 -3.07 -0.79", "H -2.89 0.18 -0.47", "H 1.04 -2.90 -0.65", "H 3.49 -3.54 -0.33", "O -3.77 0.28 -0.87", "O -1.80 -3.96 -2.50", "O -0.58 -7.36 -1.87", "O -0.58 0.60 -0.48", "O -3.15 -1.79 -2.46", "O 3.10 -2.69 -0.56", "Si -0.24 -3.64 -2.31", "O 3.71 -6.10 -0.85", "O -4.33 -4.13 -1.85", "O 0.57 -5.01 -2.50", "O -3.18 -7.45 -2.30", "Si -3.27 -3.36 -2.79", "Si -1.88 -8.34 -1.95"]}}, "orbital_levels_from_the_vacuum_eV": {"about": "A thin slab's edges differ from a thick crystal's, and may be those of either face. An empty level within 1.2 eV of the vacuum is left out.", "r²SCAN+rVV10": {"clean_slab_over_the_whole_zone": {"highest_filled": -8.31, "lowest_empty": -1.59}, "free_adsorbate": {"highest_filled": -7.88, "lowest_empty": -6.22}, "with_the_adsorbate_on_the_mesh": {"highest_filled": -7.98, "lowest_empty": -6.21, "shares_of_those_on_the_adsorbate": [0.97, 0.98]}}, "HSE06": {"clean_slab_over_the_whole_zone": {"highest_filled": -9.17, "lowest_empty": -1.4}, "free_adsorbate": {"highest_filled": -8.49, "lowest_empty": -6.0}, "with_the_adsorbate_on_the_mesh": {"highest_filled": -8.56, "lowest_empty": -5.97, "shares_of_those_on_the_adsorbate": [0.98, 0.98]}}}, "runs_below": "They are those on the slab with its adsorbate, and any that ran out of memory. The references' had like inputs, and are left out with their warnings. The first steps were stopped after six on purpose, which the DFT code can call a failure.", "run_times": ["relaxations with a learned potential, and not DFT (118 atoms): 30 s on one shared H100.", "search for poses with the learned potential PET-MAD-S 1.6.0 and D3 (118 atoms): 1,034 s on 16 vCPUs (AMD EPYC).", "r²SCAN+rVV10 first steps from several poses in the DFT code, 3 runs (118 atoms): 101 to 284 s each on 8 vCPUs (AMD EPYC).", "r²SCAN+rVV10 relaxation, 5 runs (118 atoms): 29 to 252 s each on 8 vCPUs (AMD EPYC).", "r²SCAN+rVV10 forces at displaced structures, for vibrations, in the DFT code (118 atoms): 951 s on 8 vCPUs (AMD EPYC).", "r²SCAN+rVV10 single point, 3 runs (118 atoms): 111 to 307 s each on 8 vCPUs (AMD EPYC).", "rev-vdW-DF2 and RPBE single points (118 atoms): 26 s on 8 vCPUs (AMD EPYC).", "HSE06 single point (118 atoms): 13 s on one H100.", "ωB97M-V single point (118 atoms): 27 s on one H200."]}